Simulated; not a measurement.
{"property": "XPS core-level shifts at a defect", "host": "rock-salt MgO", "formula": "MgO", "space_group": "Fm-3m", "defect": "Co on a site of Mg", "symbol": "Co_Mg(+1)", "charge": 1, "series": ["Core-level shifts of the host's atoms around a guest on a site of Mg in rock-salt MgO"], "method": "Every value is calculated by DFT, and not measured, in the plane-wave PAW program VASP 6.6.1. The cell has 160 sites, on a lattice from r²SCAN in our DFT code, with one mean-value k-point, a cutoff of 410 eV and the PAW files Co, Mg_GW and O. The start is the lowest state of this charge in an earlier search of many sites, shapes and spins, in r²SCAN and HSE06. Its relaxation is in the meta-GGA r²SCAN, as a closed shell. That state's bonds, charges and core levels are used to choose at most three atoms, within 5.5 Å of the defect. On that structure, r²SCAN, the screened hybrid HSE06 and the GGA PBEsol give each one's binding energy as the difference of two total energies (ΔSCF), without and with a whole core hole. Its electron leaves the cell, the valence electrons relax, and the atoms and the other core electrons are held. The hole has no spin, and there is no spin–orbit coupling. Such an energy holds a constant of the PAW file, so only its shift is given, from a reference in the same supercell. Our own code aligns each cell with the perfect one by its far atoms' core levels, and takes out the potential of a charged defect's images, as Kumagai and Oba's point charges (Phys. Rev. B 89, 195205) in the crystal's calculated static permittivity. Bader charges are from critic2, with the smooth valence density summed in the whole density's basins, so they can differ from all-electron ones. The warm-ups start from neutral atoms' density, which in a charged cell draws a harmless warning from VASP's mixer (BRMIX).", "definitions": "A positive shift is to a higher binding energy. It's that between two peaks of one sample, with one Fermi level, in the limit of few defects. A defect that moves the Fermi level also moves all the peaks together, which isn't counted. A charged defect's own potential is counted, with no screening by free carriers or by a nearby defect of the other sign. The initial-state part is from the Kohn–Sham core level in the ground state, and the screening part is the rest, which is negative where the electrons screen the hole better than at the reference. The final state is the one that an SCF with a closed shell reached, and there are no satellites, widths or intensities. Few atoms lie beside a dilute defect, so a shift doesn't show that its peak could be seen. A small v is a vacancy.", "lab_check": "This method missed its lab check, whose mark was a mean miss of 25%. On 36 shifts of a host's atom with one or two known bonds changed, r²SCAN's mean miss was 0.63 eV, or 56% of the measured shifts' mean size (59% in HSE06 and 52% in PBEsol). Of the 34 that were measured at 0.3 eV or more, it gave 33 the right sign and 1 almost no shift, but it gave the smaller shift of Si–H in silicon the wrong sign. All are lines of O, C, Si, Ge or As, so no metal's line was checked, and none was measured at a lone defect in a bulk crystal. They are of the same bond at a surface, at an interface or in a film, where its strain, screening and charge differ. Our shift was too large in 13 of the 14 where our defect was charged (mostly O–H), and too small in 15 of the 22 where it was neutral. On 6 shifts between two forms of a guest, mostly in heavily doped or implanted samples, r²SCAN's mean miss was 2.55 eV (89%), with every sign right. Most of that miss is from two shifts in SiO₂ between forms of opposite charge, which it made about 2.5 times too large.", "known_error": "In our tests in r²SCAN, a cell about twice as large moved 35 shifts at 16 charged defects by a mean 0.02 eV (1.5% of their mean size) and at most 0.08, and 12 shifts at 6 neutral ones by a mean 0.04 eV (6%) and at most 0.15, at a deep defect in silicon. A cutoff of 600 eV with harder PAW files for the light elements moved 20 shifts by a mean 0.01 eV (0.7%). Like atoms' core levels in the perfect cells differ by up to 0.04 eV, and mostly by under 0.01, so a shift of under 0.1 eV means little. Searching 47 defects again, with three times the random moves, found a state that was over 0.1 eV lower at 5 of their 154 stable charges (3%), all in oxides.", "notes": ["In the search for starts, another spin was too close to this closed shell to tell which is lower.", "Co's own line isn't given, as this defect is the reference for Co's other forms in this crystal.", "In our test on one pair of gas molecules, the frozen core of this PAW file for Mg made the Mg 2p shift 13% larger than all-electron ΔSCF's in PySCF."], "lines": [{"line": "O 1s", "atom": "O2", "which": "the O whose bonds the defect changes most, or one of several such, which is on or near a site of its own, 2.0 Å from the nearest part of the defect", "neighbours_in_r²SCAN": "1 Co at 1.99 Å and 5 Mg at 2.10 to 2.25 Å", "Bader_charge_in_r²SCAN_e": -1.49, "against": "the line of O in the perfect crystal", "shift_eV": {"r²SCAN": 0.63, "HSE06": 0.69, "PBEsol": 0.61}, "agreement_between_methods": "The three methods agree on the sign. They span 0.08 eV, or 12% of their mean size.", "parts_in_r²SCAN_eV": {"initial_state": 1.08, "screening": -0.45}, "alignment_and_images_included_in_r²SCAN_eV": 0.37, "reference_sites_in_r²SCAN": [{"neighbours": "6 Mg at 2.10 Å", "Bader_charge_e": -1.67}]}, {"line": "Mg 2p", "atom": "Mg18", "which": "of the Mg at and around the defect, the one with the largest initial-state shift, which is on or near a site of its own, 4.2 Å from the nearest part of the defect", "neighbours_in_r²SCAN": "6 O at 2.08 to 2.25 Å", "Bader_charge_in_r²SCAN_e": 1.67, "against": "the line of Mg in the perfect crystal", "shift_eV": {"r²SCAN": 0.46, "HSE06": 0.47, "PBEsol": 0.46}, "agreement_between_methods": "The three methods agree on the sign. They span 0.01 eV, or 2% of their mean size.", "parts_in_r²SCAN_eV": {"initial_state": 0.49, "screening": -0.03}, "alignment_and_images_included_in_r²SCAN_eV": 0.34, "reference_sites_in_r²SCAN": [{"neighbours": "6 O at 2.10 Å", "Bader_charge_e": 1.67}]}], "structure_in_r²SCAN": {"shape": "One Co lies on a 6-fold site of Mg, with 6 O at 1.99 Å.", "largest_force_eV_per_Å": 0.03, "triplet_above_the_closed_shell_at_this_structure_and_k_point_eV": 0.67, "nearest_and_most_shifted_atoms": {"columns": "atom, x, y and z (Å from the defect's middle), Bader charge (e), and initial-state shift (eV; Mg 2p and O 1s) from its own site in the perfect crystal, or for one of the defect's own atoms from its reference", "rows": ["Co1 0.000 0.000 0.000 +1.34 –", "O2 0.000 0.000 -1.990 -1.49 +1.08", "O3 1.990 0.000 0.000 -1.49 +1.08", "O4 -1.990 0.000 0.000 -1.49 +1.08", "O5 0.000 0.000 1.990 -1.49 +1.08", "O6 0.000 1.991 0.000 -1.49 +1.08", "O7 0.000 -1.991 0.000 -1.49 +1.08", "Mg8 2.102 0.000 2.101 +1.67 +0.36", "Mg9 -2.101 0.000 2.101 +1.67 +0.36", "Mg10 -2.101 0.000 -2.101 +1.67 +0.36", "Mg11 2.101 0.000 -2.101 +1.67 +0.36", "Mg12 0.001 -2.102 2.102 +1.67 +0.36", "Mg13 -2.102 -2.102 0.000 +1.67 +0.36", "Mg14 0.001 2.103 2.102 +1.67 +0.36", "Mg15 2.102 -2.102 -0.001 +1.67 +0.36", "Mg16 0.000 -2.102 -2.102 +1.67 +0.36", "Mg17 4.239 0.000 -0.001 +1.67 +0.49", "Mg18 0.000 0.000 -4.239 +1.67 +0.49"]}, "primitive_cell_Å": ["2.1019 -2.1019 0.0000", "-2.1019 0.0000 -2.1019", "2.1019 2.1019 0.0000"], "supercell_matrix": [[1, 4, 5], [-1, -2, 3], [3, -2, -1]], "nearest_image_Å": 12.6}, "run_times": ["r²SCAN relaxation in VASP, with core levels and a triplet's single point (160 atoms): 439 s on 16 vCPUs (AMD EPYC).", "r²SCAN relaxation of the perfect cell in VASP, with core levels and Bader charges (160 atoms): 262 s on 16 vCPUs (AMD EPYC).", "r²SCAN single point in VASP, and its Bader charges in critic2, 2 runs (160 atoms): 184 to 300 s each on 16 vCPUs (AMD EPYC).", "r²SCAN single points without a core hole and with each, in VASP, from a semilocal warm-up, 3 runs (160 atoms): 244 to 391 s each on 16 vCPUs (AMD EPYC, Intel Xeon).", "HSE06 single point without a core hole, in VASP, from a semilocal warm-up, 2 runs (160 atoms): 462 to 577 s each on 16 vCPUs (AMD EPYC).", "HSE06 single point with a core hole, in VASP, from a semilocal warm-up, 4 runs (160 atoms): 506 to 730 s each on 16 vCPUs (AMD EPYC, Intel Xeon).", "PBEsol single points without a core hole and with each, in VASP, from a semilocal warm-up, 3 runs (160 atoms): 115 to 322 s each on 16 vCPUs (AMD EPYC, Intel Xeon).", "PBEsol single point without a core hole, in VASP, from a semilocal warm-up (160 atoms): 59 s on 16 vCPUs (AMD EPYC)."]}